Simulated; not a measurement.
{"formula": "Nd2NiB10", "space_group": "Pbam", "property": "relaxed structure and formation energy", "method": {"name": "r²SCAN", "program": "our DFT code", "known_error": "On compounds of trivalent lanthanides with 4f in the core in our tests, it missed measured volumes by 1.5% and five formation enthalpies by 0.1 eV per atom on average. Its competing phases and elements may have used one too. Put on one zero, their energies agreed within 0.13 meV per atom in nine of ten, but about one magnetic run in fifty ended in another state."}, "notes": ["A learned potential took the relaxation's first steps, and DFT finished it. No distortion of lower symmetry was looked for, except any that an order of spins or orbitals brings, so the crystal may be unstable against one.", "The hull is built from a list of measured and predicted phases of these elements, in the same method. Most of those were relaxed by a learned potential and then loosely by DFT, which in a few left the potential's cell as it was.", "The states at the Fermi level are averaged over about 0.1 eV.", "A label such as B1 counts that element's sites, in the structure's order.", "The formation energy is relative to double hcp Nd, ferromagnetic fcc Ni and α-rhombohedral B.", "Our list of phases has no other structure of this formula, so none was compared.", "Nd is calculated as trivalent, with its 4f electrons held in the core, so their moment and levels are left out. Its PAW file is pslibrary's, regenerated with an added f projector that was set by agreement with VASP.", "Holding 4f in the core leaves false steps in formation energy from one lanthanide to the next. The energy above the hull mostly cancels these steps. A frozen 4f shell overstates the lanthanides' contraction. In our r²SCAN tests against measured cells, insulators' volumes were typically 2% too large with Pr or Nd and 1 to 2% too small with Dy to Tm, against 0.5% too large with Y, La or Lu."], "structure": {"cell": {"a": 5.622, "b": 11.205, "c": 4.192}, "sites": [["Nd", "4g", 0.1888, 0.3632, 0], ["Ni", "2b", 0, 0, 0.5], ["B", "4h", 0.032, 0.1868, 0.5], ["B", "4h", 0.1269, 0.5413, 0.5], ["B", "4h", 0.1587, 0.6977, 0.5], ["B", "8i", 0.2003, 0.1138, 0.2001]], "relaxed_in": "r²SCAN", "before_relaxation": {"source": "a calculated one from the Materials Project", "space_group": "Pbam", "cell": {"a": 5.624, "b": 11.201, "c": 4.193}, "sites": [["Nd", "4g", 0.1884, 0.3631, 0], ["Ni", "2b", 0, 0, 0.5], ["B", "4h", 0.0316, 0.1866, 0.5], ["B", "4h", 0.1267, 0.5414, 0.5], ["B", "4h", 0.1591, 0.6978, 0.5], ["B", "8i", 0.2, 0.1139, 0.2]]}}, "values": {"formation_energy_eV_per_atom": -0.593, "energy_above_hull_meV_per_atom": 0, "band_gap_eV": 0.0, "states_at_fermi_level_per_eV_per_atom": 0.16, "unenhanced_sommerfeld_coefficient_mJ_per_K2_per_mol_of_atoms": 0.38, "density_g_per_cm3": 5.73, "volume_Å3_per_atom": 10.16, "magnetic_order_without_4f_moments": "none", "dimensions_of_bonding": 3, "is_polar": false, "nearest_neighbours_Å": {"B–B": 1.68, "Ni–B": 2.1, "Nd–B": 2.88}, "neighbours": {"Nd": "20 B at 2.88 to 3.01 Å, 2 Ni at 3.13 Å and 3 Nd (1 at 3.73 and 2 at 3.79 Å)", "Ni": "8 B (2 at 2.10, 4 at 2.11 and 2 at 2.15 Å) and 4 Nd at 3.13 Å", "B1": "4 B (1 at 1.68, 1 at 1.74 and 2 at 1.77 Å), 1 Ni at 2.10 Å and 4 Nd (2 at 2.90 and 2 at 3.01 Å)", "B2": "4 B (1 at 1.70, 1 at 1.76 and 2 at 1.78 Å), 1 Ni at 2.15 Å and 4 Nd (2 at 2.91 and 2 at 2.95 Å)", "B3": "5 B (1 at 1.68, 1 at 1.74 and 3 at 1.76 Å) and 4 Nd (2 at 2.93 and 2 at 2.95 Å)", "B4": "4 B at 1.68 to 1.78 Å, 1 Ni at 2.11 Å and 4 Nd at 2.88 to 3.01 Å"}, "lowest_mixture_of_other_formulas": [{"formula": "NdB6", "space_group": "Pm-3m", "share_of_atoms": 0.538, "formation_energy_eV_per_atom": -0.543, "structure_is_from": "the Materials Project"}, {"formula": "NdNiB4", "space_group": "I4/mmm", "share_of_atoms": 0.462, "formation_energy_eV_per_atom": -0.583, "structure_is_from": "the Materials Project"}], "energy_above_that_mixture_meV_per_atom": -31}, "measured": ["Measured: volume 10.14 Å³/atom (diffraction)."], "notes_on_the_results": {"notes": ["The relaxed crystal is itself among the listed phases, one from the Materials Project, and the Materials Project or the COD lists a sample in its space group.", "No lower state came from starting with parallel or opposed spins."]}, "run_times": {"relaxation_and_ground_state": ["The learned potential PET-OMat, first guess at the structure, which DFT may not use (26 atoms): 11 s on 4 vCPUs (AMD EPYC).", "Our DFT code, r²SCAN single point, 2 runs (26 atoms): 16 s (140 k-points, light settings) and 27 s (32 k-points, spin-polarised) on 4 vCPUs (AMD EPYC).", "Our DFT code, r²SCAN single point, 11 runs: from 9 s (26 atoms, 168 k-points, light settings) to 48 s (52 atoms, 96 k-points, spin-polarised, light settings) on 16 vCPUs (AMD EPYC), summing to 3.8 min.", "Our DFT code, r²SCAN relaxation (26 atoms, 168 k-points, 6 steps): 16 s on 16 vCPUs (AMD EPYC).", "Our DFT code, r²SCAN single point with band energies (26 atoms, 180 k-points, bands at 177 k-points): 15 s on 16 vCPUs (AMD EPYC).", "Together these used 73 vCPU-minutes."]}}